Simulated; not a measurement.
{"formula": "TiCoIrAl", "space_group": "F-43m", "property": "magnetic ground state among collinear orders", "method": {"name": "r²SCAN", "program": "dft", "known_error": "On metals of V to Ni other than oxides and halides in our tests, it told rightly whether a magnet has a net moment or is an antiferromagnet in 82 of 96, made strong magnets' net moments 14% too large on average, and gave moments to 13 of 22 that have no magnetic order. Its competing phases and elements may have used one too. Put on one zero, their energies agreed within 0.13 meV per atom in nine of ten, but about one magnetic run in fifty ended in another state."}, "notes": ["The moments are spins alone, and a site's is that within a sphere whose radius is about 0.4 of its atom's shortest bond.", "The values with spin–orbit coupling rest on a further run, with no atom moved and the spins started along c. All the others leave it out.", "Plain r²SCAN's moments in the antiferromagnetic metals that we tested were about right where the measured ones are large, but 1 to 2 μB too high where those are about 2 μB or less. Plain r²SCAN also gives moments, small or large, to many metals that have no magnetic order."], "caution": "Some of these results are doubtful; see the notes after them.", "values": {"magnetic_order": "antiferromagnetic", "kind_of_order_is_decided_in_this_method": true, "net_moment_μB_per_formula_unit": 0.0, "site_moments_μB": {"Co": [1.42, -1.42], "Ir": [0.07, -0.07]}, "with_spin_orbit": {"sizes_of_spin_moments_μB": {"Co": 1.42}}, "without_it_on_the_same_k_points": {"sizes_of_spin_moments_μB": {"Co": 1.42}}, "list_of_orders": [{"order": "the ground state's order (spins opposed in 2/3 of the Co–Co pairs at 4.24 Å and none at 5.99 Å)", "energy_meV_per_magnetic_atom": -24}, {"order": "parallel spins", "energy_meV_per_magnetic_atom": 0}, {"order": "spins opposed in 2/3 of the Co–Co pairs at 4.24 Å and 1/3 at 5.99 Å", "energy_meV_per_magnetic_atom": 46}, {"order": "spins opposed in half of the Co–Co pairs at 4.24 Å and all at 5.99 Å", "energy_meV_per_magnetic_atom": 252}]}, "structure": {"cell": {"a": 5.992}, "sites": [["Ti", "4a", 0, 0, 0], ["Co", "4c", 0.25, 0.25, 0.25], ["Ir", "4d", 0.75, 0.75, 0.75], ["Al", "4b", 0.5, 0.5, 0.5]], "relaxed_in": "r²SCAN", "starting_structure": "a calculated one from the Open Quantum Materials Database"}, "ground_state": {"method": "r²SCAN", "program": "dft", "energy_above_hull_meV_per_atom": 0}, "notes_on_the_results": {"notes": ["By their coarse meshes of k-points, the list's energies can be several meV off.", "Spins are opposed in 2/3 of the Co–Co pairs at 4.24 Å and in none at 5.99 Å. The spins form alternating (100) layers, 3.0 Å apart.", "This is the lowest state found from five collinear starts. The list's distances and energies, per Co, are from rougher runs with fewer k-points, on the structure relaxed from parallel spins. With the full k-points, and relaxed only where that promised a gain, this state lies 25 meV per Co below parallel spins. Relaxing this order promised next to no gain, so its structure is the one to which the parallel start relaxed. The list leaves out the state without moments, which lies at +413."]}}